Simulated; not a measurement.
{"formula": "Cr3Nb6O11", "space_group": "P-3m1", "property": "electric field gradients and quadrupole couplings", "method": {"name": "r²SCAN+U (U = 1 eV on Cr)", "program": "dft", "known_error": "In our tests on 74 crystals, none a known magnet or with a U, 83 quadrupole couplings lay typically 10% from the measured ones, but small ones can be far off, and in four salts with nearly degenerate d orbitals Fe's Mössbauer splittings were mostly 1.6 to 3 times too large."}, "notes": ["The gradients are for atoms at rest. Vzz is the tensor's principal value of largest size. A coupling is the size of eQVzz/h, for the isotope's tabulated quadrupole moment Q (Stone, IAEA, INDC(NDS)-0833, 2021). A site's number counts its element's sites in the structure's order.", "The gradients are those of the magnetic state, whose order, uneven filling of the orbitals or slight distortion can give a site a gradient or an asymmetry that the structure's symmetry forbids. Where it makes a site's atoms differ, the largest is given. An NQR line leaves out the hyperfine field of that order, which would split it.", "The remaining notes are on the crystal's structure and ground state.", "r²SCAN+U can choose the wrong magnetic order, or give one to a crystal that really has none."], "caution": "Some of these results are doubtful; see the notes after them.", "values": {"sites": {"Cr1": {"Vzz_1e21_V_per_m2": -0.37, "asymmetry": 0.0, "isotope": "53Cr", "quadrupole_coupling_size_MHz": 1.35, "highest_NQR_line_MHz": 0.677}, "Cr2": {"Vzz_1e21_V_per_m2": 9.86, "asymmetry": 0.0, "isotope": "53Cr", "quadrupole_coupling_size_MHz": 35.8, "highest_NQR_line_MHz": 17.9}, "Nb": {"Vzz_1e21_V_per_m2": -11.5, "asymmetry": 0.44, "Vzz_axis": "towards a neighbouring O", "isotope": "93Nb", "quadrupole_coupling_size_MHz": 89.2, "highest_NQR_line_MHz": 14.6}, "O1": {"Vzz_1e21_V_per_m2": 2.5, "asymmetry": 0.0, "isotope": "17O", "quadrupole_coupling_size_MHz": 1.55, "highest_NQR_line_MHz": 0.464}, "O2": {"Vzz_1e21_V_per_m2": -2.13, "asymmetry": 0.1, "isotope": "17O", "quadrupole_coupling_size_MHz": 1.32, "highest_NQR_line_MHz": 0.394}, "O3": {"Vzz_1e21_V_per_m2": 1.97, "asymmetry": 0.98, "isotope": "17O", "quadrupole_coupling_size_MHz": 1.22, "highest_NQR_line_MHz": 0.324}}}, "structure": {"cell": {"a": 6.118, "c": 7.433}, "sites": [["Cr", "1a", 0, 0, 0], ["Cr", "2d", "1/3", "2/3", 0.0659], ["Nb", "6i", 0.1536, 0.8464, 0.6497], ["O", "2d", "1/3", "2/3", 0.8037], ["O", "3f", 0.5, 0, 0.5], ["O", "6i", 0.1486, 0.8514, 0.1654]], "relaxed_in": "r²SCAN+U (U = 1 eV on Cr)", "starting_structure": "a guess, made by putting other elements into another crystal's structure, and relaxing or resizing it with learned potentials"}, "ground_state": {"method": "r²SCAN+U", "program": "dft", "energy_above_hull_meV_per_atom": 90, "magnetic_order": "ferrimagnetic", "kind_of_order_is_decided_in_this_method": false}, "notes_on_the_results": {"notes": ["By Löwdin's projections, Nb's d orbitals hold 3.70 electrons, and dxy + dx²−y² − (dxz + dyz)/2 − dz² is −0.57, with z along the axis of Vzz. These counts move charge from anions to cations, so they compare only between sites with like neighbours, and to about 0.03 electron. A positive imbalance makes Vzz more positive, but uneven p orbitals, which aren't counted, often outweigh it.", "At Cr1, Cr2, O1, O2 and O3, a coarser mesh of k-points may change the gradient by up to a quarter, or by 0.04 × 10²¹ V/m² where it is small.", "Where the asymmetry is near 1, Vzz's sign and axis say little.", "The remaining notes are on the crystal's structure and ground state.", "The lowest calculated mixture of competing phases rests on the fitted energy of Cr, with which that metal's compounds are usually off by 0.1 eV for each of its atoms, and seldom by over 0.3. Alloys and other metal-rich compounds of Cr are left out in r²SCAN+U, and one of them might lower the mixture.", "The magnetic order is undecided, since the lowest states are too close to rank with confidence.", "The electrons with a U may settle in several states, and this is the lowest that a search found in this cell.", "The crystal comes out as a metal with its U, which suits insulators: a U favours moments, and an order of charges or orbitals that would open a gap can be missed."]}, "run_times": {"this_property": ["r²SCAN+U single point with electric field gradients, 2 runs (20 atoms, spin-polarised): 35 s (448 k-points) and 71 s (972 k-points) on 16 vCPUs (AMD EPYC).", "r²SCAN+U single point (20 atoms, 486 k-points, spin-polarised): 44 s on 16 vCPUs (AMD EPYC).", "Together these used 40 vCPU-minutes."]}}